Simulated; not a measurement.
{"formula": "MoFe2P12", "space_group": "Pbcn", "property": "point defect", "of": {"defect": "interstitial H"}, "method": {"name": "HSE06 supercell at one k-point, with the atoms held where r²SCAN left them after a search in PBEsol, and corrected for its size", "program": "VASP 6.6.1, with our DFT code for the band gap and the permittivities, and pydefect 0.10.1 for the correction", "known_error": "Hydrogen's levels were 0.09 eV from measured ones on average in eight semiconductors."}, "notes": ["Charges from +1 to −1 were calculated, in a supercell of 120 atoms whose images lie 11.4 Å apart. There, at one mean-value k-point, away from Γ, VASP relaxed 13 defect structures with PBEsol, and then, with r²SCAN, the best at each charge that the defect held. A relaxation stops, often at its first step in the second functional, once it is predicted to gain under 4 meV more in the first or 8 meV in the second, and that gain is counted. One that runs out of steps may have up to 50 meV left. The size correction (after Kumagai and Oba) uses a static permittivity of 23 to 24 by axis, from our DFT code's perturbation theory with r²SCAN. That functional gives this crystal a direct gap of only 0.53 eV, so the permittivity is a rough one, from a coarse k-mesh that avoids the points of high symmetry.", "This method can miss carriers that trap themselves on low-spin Co in its oxides, so it may miss one on Fe here, and a shallow level may in truth be deep.", "Only its likeliest places were calculated, so a lower one may have been missed. Only the nearest neighbours are listed, so longer bonds may be left out.", "A shallow level's depth isn't the hybrid's own, since the model takes its mass and permittivity from the study in r²SCAN. HSE06 may make the gap of a non-magnetic compound of Fe far too wide, as it does pyrite's by over 1 eV, so levels may lie nearer one edge or both than is given.", "The remaining notes are on the crystal's structure and ground state.", "r²SCAN puts the magnetic metals Cr, Fe and Co too low in energy beside many of their compounds, so one that has been made can seem unstable, most of all where that element is among its competing phases."], "caution": "Some of these results are doubtful; see the notes after them.", "structure": {"cell": {"a": 13.734, "b": 5.676, "c": 11.102}, "sites": [["Mo", "4c", 0, 0.1001, 0.25], ["Fe", "8d", 0.1505, 0.3961, 0.5417], ["P", "8d", 0.0081, 0.2461, 0.6012], ["P", "8d", 0.0872, 0.4381, 0.3559], ["P", "8d", 0.0917, 0.235, 0.0609], ["P", "8d", 0.1686, 0.016, 0.8044], ["P", "8d", 0.1893, 0.3807, 0.7295], ["P", "8d", 0.2025, 0.0315, 0.5002]], "relaxed_in": "r²SCAN", "starting_structure": "a measured one from the Crystallography Open Database"}, "values": {"host_band_gap_eV": 0.64, "stable_charges": [1, 0], "transition_levels": [{"charges": "+1/0", "above_valence_band_eV": 0.62, "below_conduction_band_eV": 0.01, "kind": "shallow donor"}]}, "ground_state": {"method": "r²SCAN", "program": "our DFT code", "energy_above_hull_meV_per_atom": 3, "magnetic_order": "none"}, "notes_on_the_results": {"notes": ["VASP then ran HSE06 on two of the defect's structures and on the perfect cell, with the atoms held. Those are the states that were stable in r²SCAN or might become so, and the hybrid hasn't tested any other charge. The valence-band top is the perfect cell's highest level, moved by r²SCAN's step from its k-point to the true top, and the gap of 0.6 eV is HSE06's by our DFT code.", "As the Fermi level rises through the gap, the defect's charge goes from +1 to 0. (+1/0) is shallow: no deeper state of its electron was found, and a hydrogen-like model with a calculated band mass of 0.61 free-electron masses binds it by roughly 0.015 eV. No negative state was found to be stable in the gap.", "Counting from the valence-band top, the study from r²SCAN's energies, in the same gap, has (+1/0) shallow, about 0.015 eV from the conduction-band bottom by a hydrogen-like model.", "At a charge of +1, it has 1 Mo at 1.65 Å.", "In HSE06 some of the charge is in a band at a charge of 0, so that state is left out.", "These further numbers aren't settled. A state at a charge of 0 isn't counted, since some of the charge is in a band. If it is counted, then by HSE06's own states, at +1 and 0, (+1/0) lies 0.18 eV inside the conduction band. The energy of so spread an electron depends on the cell. At its one k-point, the perfect crystal's lowest empty level lies 0.36 eV above the conduction-band bottom, and the electron gains up to 0.08 eV by exchange with itself.", "The remaining notes are on the crystal's structure and ground state.", "In r²SCAN, a gap as narrow as this crystal's is often half the real one, or less."]}, "run_times": {"this_property": ["Our DFT code, r²SCAN single point (60 atoms, 12 k-points): 29 s on 4 vCPUs (AMD EPYC).", "Our DFT code, HSE06 single point with band energies (60 atoms, 8 k-points, bands at 2 k-points): 6.2 min on 32 vCPUs (AMD EPYC).", "Our DFT code, r²SCAN single point with band energies (60 atoms, 45 k-points, bands at 4 k-points): 18 s on 16 vCPUs (AMD EPYC).", "Our DFT code, r²SCAN DFPT permittivity and Born charges with their ground state (60 atoms, 12 k-points): 30 min on 16 vCPUs (AMD EPYC).", "Our DFT code, r²SCAN DFPT Γ-point phonons with their ground state (60 atoms, 12 k-points): 11 h on 16 vCPUs (AMD EPYC).", "pydefect, finite-size charge corrections, 14 runs: 2 to 3 s each on 4 vCPUs (AMD EPYC), summing to 34 s.", "Its runs, timed or not, include those on the perfect crystal, and the semilocal search for the defect's structures."]}}